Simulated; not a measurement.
{"formula": "AlAsS3", "space_group": "C2/m", "property": "Bader charges", "method": {"name": "r²SCAN+rVV10, with Bader's analysis of the density", "program": "our DFT code", "known_error": "In our tests on over 100 crystals, our DFT code's and VASP's mean charges of an element differed by 0.01 e in the median, and by about 0.3 e at most, in perchlorates, where our DFT code's match a calculation with all the electrons."}, "notes": ["Sites are numbered by element in the order of the structure's list, and are given only where an element's atoms differ by 0.05 e or more.", "A Bader charge is not an oxidation state: in a salt it's usually smaller, and in an alloy it also counts how the atoms share the space.", "Our own script averages the atoms' charges, and gives any maximum of the density on a bond between two like atoms of a non-metal or metalloid to those atoms.", "The remaining notes are on the crystal's structure and ground state.", "The gap in r²SCAN+rVV10 is typically 20 to 30% too narrow, by our tests."], "caution": "The crystal's structure or ground state is in some doubt; see the notes after the results.", "structure": {"cell": {"a": 16.665, "b": 3.334, "c": 9.587, "beta": 119.71}, "sites": [["Al", "4i", 0.163, 0, 0.4068], ["As", "4i", 0.4462, 0, 0.2513], ["S", "4i", 0.136, 0, 0.922], ["S", "4i", 0.2969, 0, 0.3947], ["S", "4i", 0.4272, 0, 0.7863]], "relaxed_in": "r²SCAN+rVV10", "starting_structure": "a calculated one from the Alexandria database"}, "values": {"mean_charges_e": {"Al": 2.35, "As": 0.81, "S": -1.05}, "charges_of_unlike_sites_e": {"S1": -0.49, "S2": -1.55, "S3": -1.11}, "mean_basin_volumes_Å3": {"Al": 5.1, "As": 22.5, "S": 29.4}}, "ground_state": {"method": "r²SCAN+rVV10", "program": "our DFT code", "energy_above_hull_meV_per_atom": 91, "magnetic_order": "none"}, "notes_on_the_results": {"notes": ["The remaining notes are on the crystal's structure and ground state.", "The crystal's relaxation moved far from the starting structure.", "Another structure of this formula, one from Alexandria in space group C2/m too but with its atoms arranged differently, lies 41 meV per atom below the crystal."]}, "run_times": {"this_property": ["Our DFT code, r²SCAN+rVV10 single point with Bader charges (10 atoms, 192 k-points): 9 s on 16 vCPUs (AMD EPYC)."]}}